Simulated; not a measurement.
{"formula": "Ge7Si9", "space_group": "P1", "property": "a calculation that gave no result", "of": {"calculation": "the study of a defect", "settings": {"put": "vacancy", "on": "Ge", "light": true}}, "method": {"name": "the study of a defect, for the crystal as relaxed in r²SCAN", "program": "VASP 6.6.1"}, "structure": {"cell": {"a": 7.827, "b": 7.83, "c": 11.069, "alpha": 89.99, "beta": 89.99, "gamma": 90}, "sites": [["Ge", "1a", 0, 0, 0], ["Ge", "1a", 0.0001, 0.004, 0.4937], ["Ge", "1a", 0.0028, 0.5059, 0.4951], ["Ge", "1a", 0.2485, 1, 0.6246], ["Ge", "1a", 0.2507, 0.2586, 0.7467], ["Ge", "1a", 0.4951, 0.2587, 0.3729], ["Ge", "1a", 0.4982, 0.7546, 0.8748], ["Ge", "1a", 0.4992, 0.0001, 0.4965], ["Ge", "1a", 0.502, 0.2548, 0.8774], ["Ge", "1a", 0.7468, 0.5058, 0.6237], ["Ge", "1a", 0.7507, 0.0039, 0.6263], ["Ge", "1a", 0.7504, 0.5097, 0.1217], ["Ge", "1a", 0.7522, 0.2531, 0.2472], ["Ge", "1a", 0.9972, 0.2586, 0.8746], ["Si", "1a", 0.0008, 0.751, 0.8724], ["Si", "1a", 0.0026, 0.5092, 0.9985], ["Si", "1a", 0.0035, 0.2551, 0.3702], ["Si", "1a", 0.2469, 0.2556, 0.2448], ["Si", "1a", 0.247, 0.751, 0.7492], ["Si", "1a", 0.2487, 0.5059, 0.1231], ["Si", "1a", 0.2503, 0.754, 0.2471], ["Si", "1a", 0.2521, 0.5096, 0.622], ["Si", "1a", 0.2521, 0.0039, 0.1254], ["Si", "1a", 0.4966, 0.5058, 0.0009], ["Si", "1a", 0.4966, 0.5096, 0.4977], ["Si", "1a", 0.499, 0.0035, 0.0024], ["Si", "1a", 0.499, 0.7513, 0.3705], ["Si", "1a", 0.7468, 0.0003, 0.1243], ["Si", "1a", 0.7486, 0.2559, 0.7493], ["Si", "1a", 0.7486, 0.7565, 0.2494], ["Si", "1a", 0.7522, 0.7536, 0.7515], ["Si", "1a", 0.9999, 0.7548, 0.3681]], "relaxed_in": "r²SCAN", "starting_structure": "a calculated one from the Open Quantum Materials Database"}, "ground_state": {"method": "r²SCAN", "program": "our DFT code", "energy_above_hull_meV_per_atom": 9, "magnetic_order": "none"}, "notes_on_the_results": {"notes": ["It was stopped before it finished.", "The remaining notes are on the crystal's structure and ground state.", "At its size, the gap in r²SCAN is typically 20 to 40% too narrow, by our tests, and can be under half the real one."]}, "run_times": {"this_calculation": ["Our DFT code, r²SCAN single point (32 atoms, 18 k-points): 22 s on 16 vCPUs (Intel Xeon).", "Our DFT code, HSE06 single point with band energies (32 atoms, 18 k-points, bands at 5 k-points): 8.4 min on 32 vCPUs (Intel Xeon).", "Our DFT code, r²SCAN single point with band energies (32 atoms, 36 k-points, bands at 4 k-points): 30 s on 16 vCPUs (Intel Xeon).", "Our DFT code, r²SCAN DFPT Γ-point phonons, permittivity and Born charges with their ground state, unfinished (32 atoms, 64 k-points): 5.3 h on 16 vCPUs (Intel Xeon).", "Together these used 90 vCPU-hours."]}}